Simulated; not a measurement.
{"formula": "MgZn3S4", "space_group": "P-43m", "property": "point defect", "of": {"defect": "Zn on S's site"}, "method": {"name": "HSE06 supercell at one k-point, with the atoms held where r²SCAN left them after a search in PBEsol, and corrected for its size", "program": "VASP 6.6.1, with our DFT code for the band gap and the permittivities, and pydefect 0.10.1 for the correction", "known_error": "This sort of defect wasn't checked systematically, but donors' levels deeper than 0.1 eV were 0.3 eV from measured ones on average, and anion vacancies' 0.5 eV."}, "notes": ["The remaining notes are on the crystal's structure and ground state.", "The gap in r²SCAN is typically 20 to 30% too narrow, by our tests."], "caution": "Some of these results are doubtful; see the notes after them.", "structure": {"cell": {"a": 5.458}, "sites": [["Mg", "1a", 0, 0, 0], ["Zn", "3c", 0, 0.5, 0.5], ["S", "4e", 0.2562, 0.2562, 0.2562]], "relaxed_in": "r²SCAN", "starting_structure": "a calculated one from the Materials Project"}, "values": {"host_band_gap_eV": 3.57, "stable_charges": [4, 2, 1, 0, -1], "transition_levels": [{"charges": "+4/+2", "above_valence_band_eV": 0.36, "below_conduction_band_eV": 3.21}, {"charges": "+2/+1", "above_valence_band_eV": 2.03, "below_conduction_band_eV": 1.54}, {"charges": "+1/0", "above_valence_band_eV": 2.09, "below_conduction_band_eV": 1.48}, {"charges": "0/-1", "above_valence_band_eV": 3.21, "below_conduction_band_eV": 0.36}]}, "ground_state": {"method": "r²SCAN", "program": "our DFT code", "energy_above_hull_meV_per_atom": 19, "magnetic_order": "none"}, "notes_on_the_results": {"notes": ["Charges from +4 to −4 were calculated, in a supercell of 48 atoms whose images lie 9.5 Å apart. There, at one mean-value k-point, away from Γ, VASP relaxed 32 defect structures with PBEsol, and then, with r²SCAN, the best at each charge that the defect held. A relaxation stops, often at its first step in the second functional, once it is predicted to gain under 4 meV more in the first or 8 meV in the second, and that gain is counted. One that runs out of steps may have up to 50 meV left. The size correction (after Kumagai and Oba) uses a static permittivity of 8.0.", "VASP then ran HSE06 on seven of the defect's structures and on the perfect cell, with the atoms held. Those are the states that were stable in r²SCAN or might become so, and the hybrid hasn't tested any other charge. The valence-band top is the perfect cell's highest level, moved by r²SCAN's step from its k-point to the true top, and the gap of 3.6 eV is HSE06's by our DFT code.", "As the Fermi level rises through the gap, the defect's charge goes from +4 to +2, then +1, then 0, then −1. (+4/+2) lies 0.36 eV above the valence-band top and 3.21 eV below the conduction-band bottom. It takes more than one electron at once (negative U), and there the charge +3 lies 0.14 eV higher. (+2/+1) lies 2.03 eV above the valence-band top and 1.54 eV below the conduction-band bottom. (+1/0) lies 2.09 eV above the valence-band top and 1.48 eV below the conduction-band bottom. (0/−1) lies 3.21 eV above the valence-band top and 0.36 eV below the conduction-band bottom.", "Counting from the valence-band top, the study from r²SCAN's energies, in the same gap, has (+4/+2) at 0.29 eV; (+2/+1) at 1.88 eV; (+1/0) at 2.07 eV; (0/−1) at 3.07 eV.", "At a charge of −1, with one unpaired electron and 66% of the atoms' spin on three Zn, it has 3 Zn at 2.34 to 2.39 Å, 1 Mg at 2.66 Å and 1 S at 2.78 Å, where S had 3 Zn at 2.34 Å and 1 Mg at 2.42 Å, and lies 0.6 Å off the site, and one Zn atom has moved 1.0 Å off its site. At a charge of 0, it has 3 Zn at 2.32 to 2.48 Å, 1 S at 2.63 Å and 1 Mg at 2.80 Å, where S had 3 Zn at 2.34 Å and 1 Mg at 2.42 Å, and lies 0.7 Å off the site, and one Zn atom has moved 1.0 Å off its site. At a charge of +1, with one unpaired electron and 68% of the atoms' spin on three Zn, it has 3 Zn at 2.46 to 2.77 Å and 1 Mg at 2.90 Å, where S had 3 Zn at 2.34 Å and 1 Mg at 2.42 Å, and lies 0.5 Å off the site. At a charge of +2, it has 3 Zn at 2.64 to 2.68 Å and 3 S at 2.80 Å, where S had 3 Zn at 2.34 Å and 1 Mg at 2.42 Å (of which 1 Mg is now 3.59 Å away), and lies 1.2 Å off the site. At a charge of +4, it has 3 S at 2.22 Å, where S had 3 Zn at 2.34 Å and 1 Mg at 2.42 Å (of which 1 Mg is now 5.52 Å away and 3 Zn are now 3.44 Å away), and lies 2.7 Å off the site.", "At a charge of +4 it has moved so far that it is really an interstitial beside a vacancy. Only the nearest neighbours are listed, so longer bonds may be left out.", "The charge +1 is stable by only 0.03 eV, which is within this method's error, so it may not be stable at all. HSE06 often makes so wide a gap too narrow, by a few tenths of an eV or, in the widest, by over 2 eV, so levels may lie further from one edge or both than is given, and one just inside the true gap may be missed."]}, "run_times": {"this_property": ["Our DFT code, r²SCAN single point (8 atoms, 54 k-points): 6 s on 4 vCPUs (AMD EPYC).", "Our DFT code, HSE06 single point with band energies (8 atoms, 54 k-points, bands at 1 k-point): 13 s on 16 vCPUs (AMD EPYC).", "Our DFT code, r²SCAN single point with band energies (8 atoms, 108 k-points, bands at 4 k-points): 4 s on 4 vCPUs (AMD EPYC).", "Our DFT code, r²SCAN DFPT Γ-point phonons, permittivity and Born charges with their ground state (8 atoms, 5×5×5 k-mesh, further k-points of its own for the field's response): 27 s on 16 vCPUs (Intel Xeon).", "pydefect, finite-size charge corrections, 43 runs: 2 to 4 s each on 4 vCPUs (Intel Xeon), summing to 99 s.", "Its runs, timed or not, include those on the perfect crystal, and the semilocal search for the defect's structures."]}}